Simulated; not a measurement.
{"formula": "U2RuPt3Si4", "space_group": "P-4m2", "property": "Bader charges", "method": {"name": "r²SCAN, with Bader's analysis of the density", "program": "our DFT code", "known_error": "In our tests on over 100 crystals, our DFT code's and VASP's mean charges of an element differed by 0.01 e in the median, and by about 0.3 e at most, in perchlorates, where our DFT code's match a calculation with all the electrons."}, "notes": ["Sites are numbered by element in the order of the structure's list, and are given only where an element's atoms differ by 0.05 e or more.", "A Bader charge is not an oxidation state: in a salt it's usually smaller, and in an alloy it also counts how the atoms share the space.", "Our own script averages the atoms' charges, and gives any maximum of the density on a bond between two like atoms of a non-metal or metalloid to those atoms.", "Electrons between the atoms, as in an electride, count as an atom's unless the density has a maximum there.", "The values leave out spin–orbit coupling.", "The remaining notes are on the crystal's structure and ground state.", "A partly filled 5f shell has several states in r²SCAN, and a calculation can end in one that is up to 0.1 eV per atom above the lowest, with another gap and another ranking of the magnetic orders. In our tests, r²SCAN's volumes for metals with moments on uranium ran from 4% too small to 7% too large.", "DFT can miss strong correlation in the 5f bands of uranium, so the real states at the Fermi level may be quite different.", "r²SCAN can give a metal moments that are too large, or that the real one lacks, and can choose the wrong order."], "caution": "The crystal's structure or ground state is in some doubt; see the notes after the results.", "structure": {"cell": {"a": 4.181, "c": 9.815}, "sites": [["U", "2g", 0, 0.5, 0.2508], ["Ru", "1a", 0, 0, 0], ["Pt", "1b", 0.5, 0.5, 0], ["Pt", "2g", 0, 0.5, 0.6227], ["Si", "1c", 0.5, 0.5, 0.5], ["Si", "1d", 0, 0, 0.5], ["Si", "2g", 0, 0.5, 0.8676]], "relaxed_in": "r²SCAN", "starting_structure": "a calculated one from the Alexandria database"}, "values": {"mean_charges_e": {"U": 1.69, "Ru": -0.76, "Pt": -2.01, "Si": 0.85}, "charges_of_unlike_sites_e": {"Pt1": -1.5, "Pt2": -2.26, "Si1": 1.08, "Si2": 1.07, "Si3": 0.63}, "mean_basin_volumes_Å3": {"U": 19.9, "Ru": 18.3, "Pt": 22.8, "Si": 11.2}}, "ground_state": {"method": "r²SCAN", "program": "our DFT code", "energy_above_hull_meV_per_atom": 0, "magnetic_order": "antiferromagnetic"}, "notes_on_the_results": {"notes": ["The remaining notes are on the crystal's structure and ground state.", "The ground state's moments on uranium are the spins alone, without the orbital moments that spin–orbit coupling brings. The real moments on uranium, and their order, may be quite different, and in many such metals they vanish."]}, "run_times": {"this_property": ["Our DFT code, r²SCAN single point with Bader charges (20 atoms, 294 k-points, spin-polarised): 9.2 min on 16 vCPUs (Intel Xeon)."]}}